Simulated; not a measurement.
{"formula": "C8H10CdCl2N4", "space_group": "Pc", "property": "electric field gradients and quadrupole couplings", "method": {"name": "r²SCAN+rVV10", "program": "dft", "known_error": "In our tests on 74 crystals, 83 quadrupole couplings of various elements lay typically 10% from the measured ones, and within 25% four times in five, though small ones can be far off."}, "notes": ["The gradients are for atoms at rest. Vzz is the tensor's principal value of largest size. A coupling is the size of eQVzz/h, for the isotope's tabulated quadrupole moment Q (Stone, IAEA, INDC(NDS)-0833, 2021). A site's number counts its element's sites in the structure's order.", "Our tests had no ²H, and no ¹⁴N in a molecule. Where water or a CH₃, NH₃ or NH₄ group turns, a measured coupling is an average, and can be far smaller.", "The remaining notes are on the crystal's structure and ground state.", "The gap in r²SCAN+rVV10 is typically 20 to 30% too narrow, by our tests."], "caution": "The crystal's structure or ground state is in some doubt; see the notes after the results.", "structure": {"cell": {"a": 8.239, "b": 5.765, "c": 12.802, "beta": 112.96}, "sites": [["Cd", "2a", -0.0042, 0.0035, -0.0039], ["C", "2a", 0.0728, 0.4614, 0.8681], ["C", "2a", 0.1992, 0.2331, 0.2818], ["C", "2a", 0.3087, 0.2602, 0.9583], ["C", "2a", 0.3587, 0.4459, 0.9116], ["C", "2a", 0.6065, 0.4206, 0.2337], ["C", "2a", 0.6656, 0.2342, 0.3043], ["C", "2a", 0.7518, 0.2495, 0.6778], ["C", "2a", 0.8937, 0.4478, 0.3264], ["N", "2a", 0.1307, 0.2703, 0.9305], ["N", "2a", 0.2091, 0.4295, 0.355], ["N", "2a", 0.7511, 0.4465, 0.7485], ["N", "2a", 0.8444, 0.252, 0.3614], ["H", "2a", 0.0672, 0.1601, 0.2513], ["H", "2a", 0.2259, 0.2931, 0.2093], ["H", "2a", 0.2946, 0.1013, 0.328], ["H", "2a", 0.3886, 0.1229, 0.0105], ["H", "2a", 0.4849, 0.4952, 0.9118], ["H", "2a", 0.4774, 0.4722, 0.175], ["H", "2a", 0.5932, 0.0895, 0.3181], ["H", "2a", 0.6275, 0.157, 0.6542], ["H", "2a", 0.7675, 0.3123, 0.6019], ["H", "2a", 0.8596, 0.1334, 0.7243], ["Cl", "2a", 0.239, 0.2146, 0.6327], ["Cl", "2a", 0.7688, 0.2193, 0.031]], "relaxed_in": "r²SCAN+rVV10", "starting_structure": "a measured one from the Crystallography Open Database"}, "values": {"sites": {"Cd": {"Vzz_1e21_V_per_m2": 5.51, "asymmetry": 0.6}, "C1": {"Vzz_1e21_V_per_m2": 1.13, "asymmetry": 0.26}, "C2": {"Vzz_1e21_V_per_m2": 3.81, "asymmetry": 0.04}, "C3": {"Vzz_1e21_V_per_m2": -2.14, "asymmetry": 0.1}, "C4": {"Vzz_1e21_V_per_m2": -2.54, "asymmetry": 0.33}, "C5": {"Vzz_1e21_V_per_m2": -2.63, "asymmetry": 0.31}, "C6": {"Vzz_1e21_V_per_m2": -2.06, "asymmetry": 0.05}, "C7": {"Vzz_1e21_V_per_m2": 3.88, "asymmetry": 0.04}, "C8": {"Vzz_1e21_V_per_m2": 1.08, "asymmetry": 0.3}, "N1": {"Vzz_1e21_V_per_m2": -4.84, "asymmetry": 0.58, "isotope": "14N", "quadrupole_coupling_size_MHz": 2.39, "highest_NQR_line_MHz": 2.14}, "N2": {"Vzz_1e21_V_per_m2": -4.46, "asymmetry": 0.17, "isotope": "14N", "quadrupole_coupling_size_MHz": 2.2, "highest_NQR_line_MHz": 1.74}, "N3": {"Vzz_1e21_V_per_m2": -4.48, "asymmetry": 0.14, "isotope": "14N", "quadrupole_coupling_size_MHz": 2.21, "highest_NQR_line_MHz": 1.74}, "N4": {"Vzz_1e21_V_per_m2": -4.83, "asymmetry": 0.57, "isotope": "14N", "quadrupole_coupling_size_MHz": 2.39, "highest_NQR_line_MHz": 2.13}, "H1": {"Vzz_1e21_V_per_m2": 2.78, "asymmetry": 0.09, "isotope": "2H", "quadrupole_coupling_size_MHz": 0.192, "highest_NQR_line_MHz": 0.148}, "H2": {"Vzz_1e21_V_per_m2": 2.73, "asymmetry": 0.07, "isotope": "2H", "quadrupole_coupling_size_MHz": 0.188, "highest_NQR_line_MHz": 0.144}, "H3": {"Vzz_1e21_V_per_m2": 2.78, "asymmetry": 0.06, "isotope": "2H", "quadrupole_coupling_size_MHz": 0.192, "highest_NQR_line_MHz": 0.147}, "H4": {"Vzz_1e21_V_per_m2": 2.93, "asymmetry": 0.07, "isotope": "2H", "quadrupole_coupling_size_MHz": 0.203, "highest_NQR_line_MHz": 0.156}, "H5": {"Vzz_1e21_V_per_m2": 2.92, "asymmetry": 0.08, "isotope": "2H", "quadrupole_coupling_size_MHz": 0.202, "highest_NQR_line_MHz": 0.156}, "H6": {"Vzz_1e21_V_per_m2": 2.84, "asymmetry": 0.11, "isotope": "2H", "quadrupole_coupling_size_MHz": 0.197, "highest_NQR_line_MHz": 0.153}, "H7": {"Vzz_1e21_V_per_m2": 2.9, "asymmetry": 0.09, "isotope": "2H", "quadrupole_coupling_size_MHz": 0.201, "highest_NQR_line_MHz": 0.155}, "H8": {"Vzz_1e21_V_per_m2": 2.77, "asymmetry": 0.07, "isotope": "2H", "quadrupole_coupling_size_MHz": 0.191, "highest_NQR_line_MHz": 0.147}, "H9": {"Vzz_1e21_V_per_m2": 2.7, "asymmetry": 0.06, "isotope": "2H", "quadrupole_coupling_size_MHz": 0.186, "highest_NQR_line_MHz": 0.143}, "H10": {"Vzz_1e21_V_per_m2": 2.83, "asymmetry": 0.08, "isotope": "2H", "quadrupole_coupling_size_MHz": 0.195, "highest_NQR_line_MHz": 0.15}, "Cl1": {"Vzz_1e21_V_per_m2": 11.3, "asymmetry": 0.1, "Vzz_axis": "towards a neighbouring Cd", "isotope": "35Cl", "quadrupole_coupling_size_MHz": 22.2, "highest_NQR_line_MHz": 11.1}, "Cl2": {"Vzz_1e21_V_per_m2": 11.2, "asymmetry": 0.05, "Vzz_axis": "towards a neighbouring Cd", "isotope": "35Cl", "quadrupole_coupling_size_MHz": 22.1, "highest_NQR_line_MHz": 11.1}}}, "ground_state": {"method": "r²SCAN+rVV10", "program": "dft", "energy_above_hull_meV_per_atom": 193, "magnetic_order": "none"}, "notes_on_the_results": {"notes": ["By Löwdin's projections, Cl1's p orbital along the axis of Vzz holds 1.80 electrons, and the two across it 1.96 each on average; Cl2's p orbital along the axis of Vzz holds 1.81 electrons, and the two across it 1.96 each on average. These counts move charge from anions to cations, so they compare only between sites with like neighbours, and to about 0.03 electron. In our tests an imbalance of under 0.2 electron followed the gradient poorly.", "The remaining notes are on the crystal's structure and ground state.", "The crystal's relaxation moved far from the starting structure.", "Its volume ends 6% smaller and its cell's c ends 16% shorter than in the measured structure from which it began. The calculation leaves out thermal and zero-point expansion."]}, "run_times": {"this_property": ["r²SCAN+rVV10 single point with electric field gradients (50 atoms, 80 k-points): 27 s on 16 vCPUs (AMD EPYC).", "r²SCAN+rVV10 single point (50 atoms, 80 k-points): 42 s on 16 vCPUs (AMD EPYC).", "Together these used 18 vCPU-minutes."]}}